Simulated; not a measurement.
{"title": "Selective deposition: binding and first reactions of Ru(chd)(CO)₃ [tricarbonyl(1,3-cyclohexadiene)ruthenium] on amorphous TiO₂ with 4.1 OH per nm²", "notation": "A star marks what is bound to the surface. ·H marks a molecule or ligand that has taken up a hydrogen. chd is 1,3-cyclohexadiene and CO is carbonyl.", "series": [{"series": "Selective deposition: Ru(chd)(CO)₃ [tricarbonyl(1,3-cyclohexadiene)ruthenium] on each surface", "what_changes": "the surface"}, {"series": "Selective deposition: each precursor on amorphous TiO₂ with 4.1 OH per nm²", "what_changes": "the precursor"}], "method": {"slab": "The slab is a free film of fixed area, which a learned potential quenched from the melt and r²SCAN+rVV10 relaxed. Its lower part is held, and its back is bare. r²SCAN+rVV10 chose the places of three split water molecules on top, and found none of the potential's annealed forms lower. For this record DFT relaxed all but the 47 held atoms of the slab's 117 (Ti₃₆H₆O₇₅), in a periodic cell of 13.00 by 13.00 Å at 120° (1.46 nm²) that is 32.5 Å high.", "dft": "Plane-wave PAW DFT, with a cutoff of 540 eV (around which the plane waves fade out), the Γ point alone, Gaussian smearing of 0.01 eV and a dipole correction. Each gas is one molecule in a box, at the same cutoff. Structures were converged on r²SCAN+rVV10's own forces, to 0.03 eV/Å unless a doubt says otherwise, by our optimiser, in which a learned potential only chooses the next point. Each energy is then a single point with a search for lower electronic states, magnetic ones included. The values in HSE06-D3(BJ), optB88-vdW, rev-vdW-DF2 and ωB97M-V are such single points on r²SCAN+rVV10's structures, and not those methods' own minima or saddles. ωB97M-V was run only where r²SCAN+rVV10 gives the slab a gap of over 1.2 eV in all the states concerned.", "search_for_poses": "Poses of the whole molecule were proposed by the learned potential PET-MAD-S 1.6.0 and another learned potential, from 240 starts and by brief heating. DFT relaxed 7 of the lowest. The bound state is the lowest that stayed whole, of those and of the reactions' own starts, and a lower one may exist.", "search_for_reactions": "The sorts of reaction were chosen by rule, from the molecule's groups and the face's sites. Each was searched with the potential PET-MAD (PET-MAD-S 1.6, learned from r²SCAN without spin), with D3(BJ) added, from many docked starts at a few sites of each kind and from the lowest poses, by climbing from half-made bonds and by driving them. A second search with a learned potential proposed further paths. DFT followed the likeliest paths of the likeliest sorts, going by their tops and by how firmly their products are held. A product is its own path's, and a lower one may lie at another site. A saddle has a negative curvature in DFT, and was followed down on both sides. No barrier was searched for between the gas, the bound state and a path's own start. A lower path, or another reaction altogether, may exist.", "warnings": "The optimiser's points go through the program's interface for dynamics, which can warn of a trajectory's energy whenever the search jumps to an unrelated structure. A real change of electronic state at a given structure shows against its single point, and is then listed as a doubt.", "states": "All of these are r²SCAN+rVV10's, unless a key names another method. An atom's number is its place in the cell, and a bonded neighbour is any atom within about 1.3 times the sum of the covalent radii, which at a saddle can be a mere contact. Energies count from the surface before the step, with any arriving gas far away. An imaginary wavenumber is from DFT's curvature along a direction that the optimiser's model gave, so its size is a lower limit. A slab's gap and edges are those of the whole thin slab at its k-points, surface states and underside included, so they aren't the material's own. Where a molecule has no bound empty level, its LUMO is a state of its box. The dipole is the whole cell's, and is positive where its positive end is on top. Lists of vibrations hold the other atoms still, and so can give a smaller imaginary one. Positions are those of the molecule and the atoms that hold it, with the vacuum along +z."}, "known_errors": ["This method's transition states missed our check against measurements: r²SCAN+rVV10 put 18 of 19, mostly of small molecules on silicon and metals, lower against the gas than experiments do, and was off by 0.38 eV on average (76% of their mean size, or 3.7 decades in a rate at 250 °C), and rev-vdW-DF2 by 0.30 eV (59%). A second check judged r²SCAN+rVV10's mean errors by pass marks that we fixed beforehand. Its measurements are mostly of small molecules, and its desorptions mostly of weakly bound ones, near 200 K. The 55 free-energy barriers to desorption from metals were 22% off, mostly too high, which passes, but is no better than guessing one value for all (rev-vdW-DF2 was 30% off, mostly too low, and misses). Without Au and Ag r²SCAN+rVV10's error is 32%, which would miss. The 31 on bare oxides and graphite were 18% off, which passes (rev-vdW-DF2 was 29% off, and misses). The 20 prefactors of desorption were 1.5 decades off, mostly too high, which only just passes, but is no better than guessing one value for all. The 16 free-energy barriers to a first reaction on metals were 26% off, mostly too low, which misses (rev-vdW-DF2 was 26% off, mostly too low, and misses). The 14 free-energy barriers to a layer's decomposition on metals were 51% off, mostly too high, which misses, and is no better than guessing one value for all (rev-vdW-DF2 was 50% off, and misses). The worst was four times too high, in a perfect layer that left its fragments no free site, and 3 more layers gave no value. The 10 chances that a precursor reacts at a collision were 4.2 decades off, too high in 8, which misses, and is no better than guessing one value for all (rev-vdW-DF2 was 4.0 decades off, too high in 8, and misses). About half of those references are our estimates from the dose that saturates a face, whereas the calculation is for its best site. The 12 chances that H₂ or CH₄ reacts at a collision with a metal were 1.6 decades off, too high in 12, which passes (rev-vdW-DF2 was 1.0 decades off, too high in 10, and passes). The 43 full layers' densities were 27% off, which misses. On metals the outcome was right for 42 of 43 molecules that react on heating, and 18 of 27 that leave whole, which misses. Another 5 of its slowest cases hadn't ended. No rate was checked for a precursor of Mo, Ru or Hf, on a native oxide, or for any precursor on a layer.", "In r²SCAN+rVV10, 39 bound states moved by 0.02 eV on average (1% of the binding), and by 0.2 eV at most. The tops of 34 fastest reactions moved by 0.11 eV (11% of the barrier): four were lower by 0.1 to 0.5 eV, and three were higher, the worst by 0.8 and 1.2 eV. Once a slower reaction's top fell by 0.5 eV, which made it the fastest. Both searches share their potentials and their rules for sites, so they can miss the same path.", "Outside the rates, energies are electronic ones, extrapolated to no smearing, with no zero-point, thermal or entropy terms and no spin–orbit coupling. They hold for this slab and coverage, and the slab's size wasn't varied for this case.", "The face is one ideal slab, without steps, defects or impurities other than any that its description names, and it carries one such molecule in each cell.", "These are calculated steps on ideal slabs, and no forecast of whether or where a film grows, even where the methods agree. A rule that we built on such steps called 22 of 50 published cases of selective deposition rightly (44%), where always saying “no selectivity” gets 25."], "binding": {"value": {"quantity": "adsorption energy, which is negative where it binds. With its sign turned it's the barrier to desorption, if none lies in the way of adsorption", "eV": {"r²SCAN+rVV10": -0.93, "HSE06-D3(BJ)": -1.12, "optB88-vdW": -1.12, "rev-vdW-DF2": -0.81, "ωB97M-V": -0.96}, "agreement": "The slab's 5 methods with dispersion agree on the sign, and span 0.31 eV, or 33% of r²SCAN+rVV10's value."}, "relaxed_poses_above_the_lowest_in_r²SCAN+rVV10_eV": "0.00, 0.01, 0.01, 0.01, 0.05, 0.08, 0.08. These are the relaxations' own energies, before any search for a lower magnetic state.", "held_by": "2 hydrogen bonds between its O and the face's H", "shortest_distances_Å": {"its O to the face's H": 2.06}, "states": {"the surface alone": {"bonded_neighbours_Å": {"H113": "O112 0.97", "H116": "O115 0.96"}, "bader_charges_e": {"H113": 0.62, "H116": 0.6}, "gap_eV": {"r²SCAN+rVV10": 3.22, "HSE06-D3(BJ)": 4.4}, "band_edges_from_the_vacuum_eV": {"r²SCAN+rVV10": {"highest_filled": -7.81, "lowest_empty": -4.6}, "HSE06-D3(BJ)": {"highest_filled": -8.55, "lowest_empty": -4.15}}, "dipole_e_Å": 0.3}, "the free molecule": {"bonded_neighbours_Å": {"Ru118": "C133 1.91, C135 1.91, C137 1.91, C122 2.19, C123 2.19, C121 2.22, C124 2.22", "O134": "C133 1.15", "O136": "C135 1.15"}, "bader_charges_e": {"Ru118": 0.85, "O134": -1.19, "O136": -1.19}, "homo_lumo_gap_eV": {"r²SCAN+rVV10": 4.21, "HSE06-D3(BJ)": 5.0}}, "the bound molecule": {"bonded_neighbours_Å": {"H113": "O112 0.97", "H116": "O115 0.96", "Ru118": "C133 1.90, C135 1.91, C137 1.92, C122 2.20, C123 2.21, C121 2.22, C124 2.23", "O134": "C133 1.15", "O136": "C135 1.15"}, "bader_charges_e": {"H113": 0.63, "H116": 0.62, "Ru118": 0.85, "O134": -1.21, "O136": -1.21, "sum over the atoms from the gas": 0.01}, "gap_eV": {"r²SCAN+rVV10": 1.37, "HSE06-D3(BJ)": 2.2}, "dipole_e_Å": 0.17}}, "vibrations": {"method": "r²SCAN+rVV10, harmonic, with imaginary wavenumbers written as negative", "moving_atoms": "C9H10O3Ru", "zero_point_energy_less_the_reactants_eV": 0.02, "wavenumbers_per_cm": [3663, 3608, 3174, 3161, 3150, 3133, 3068, 3037, 2999, 2985, 2091, 2021, 1990, 1494, 1478, 1457, 1442, 1417, 1355, 1334, 1269, 1260, 1202, 1157, 1127, 1089, 1043, 1024, 1017, 960, 938, 887, 870, 867, 858, 853, 822, 641, 603, 580, 557, 548, 543, 538, 523, 483, 477, 474, 464, 451, 418, 408, 403, 379, 339, 255, 176, 110, 107, 98, 90, 76, 72, 54, 52, 34, 28, 18, 14]}, "positions_Å": "O112 -3.25 0.34 16.88; H113 -2.32 0.33 17.14; O115 5.62 -2.11 16.84; H116 4.83 -2.25 17.37; Ru118 2.27 1.14 18.69; C119 4.93 1.35 17.13; C120 3.90 0.96 16.07; C121 2.50 1.35 16.50; C122 2.28 2.64 17.09; C123 3.24 3.01 18.06; C124 4.27 2.04 18.30; H125 5.68 2.03 16.71; H126 5.47 0.47 17.48; H127 4.11 1.47 15.12; H128 3.94 -0.11 15.86; H129 1.69 0.97 15.88; H130 1.40 3.24 16.90; H131 3.12 3.91 18.66; H132 4.91 2.23 19.16; C133 2.86 -0.66 18.69; O134 3.25 -1.74 18.59; C135 0.38 0.84 18.66; O136 -0.75 0.64 18.59; C137 2.30 1.50 20.58; O138 2.37 1.71 21.70"}, "reactions": [{"sort": "addition of the face's O–H to its chd ligand and its Ru", "equation": "O–H* + Ru(chd)(CO)₃ → O–Ru(CO)₃(chd·H)*", "reacting_bonds": {"where_the_path's_search_began": "at an OH bonded to one Ti, with that group's own hydrogen", "bonds_to_form": ["H116–C121", "Ru118–O115"], "bonds_to_break": ["O115–H116"], "bonds_free_to_break_or_stay": ["Ru118–C121"]}, "outcome": "Two saddles were found on the path.", "values": [{"quantity": "barrier, from the bound molecule to the highest saddle", "eV": {"r²SCAN+rVV10": 0.92, "HSE06-D3(BJ)": 0.92, "optB88-vdW": 0.9, "rev-vdW-DF2": 0.91, "ωB97M-V": 0.88}, "agreement": "The slab's 5 methods with dispersion span 0.04 eV, or 4% of r²SCAN+rVV10's value."}, {"quantity": "energy of the highest saddle, from the reactants apart", "eV": {"r²SCAN+rVV10": -0.01, "HSE06-D3(BJ)": -0.2, "optB88-vdW": -0.22, "rev-vdW-DF2": 0.11, "ωB97M-V": -0.08}, "agreement": "The slab's 5 methods with dispersion disagree on the sign, and span 0.33 eV."}, {"quantity": "reaction energy with all the products on the surface, from the reactants apart", "eV": {"r²SCAN+rVV10": -0.99, "HSE06-D3(BJ)": -1.1, "optB88-vdW": -1.2, "rev-vdW-DF2": -0.82, "ωB97M-V": -1.03}, "agreement": "The slab's 5 methods with dispersion agree on the sign, and span 0.38 eV, or 38% of r²SCAN+rVV10's value."}], "states": [{"state": "the path's start", "is": "a minimum", "energy_eV": -0.88, "lengths_Å": {"H116–C121": 2.43, "Ru118–O115": 3.66, "O115–H116": 0.97, "Ru118–C121": 2.24}, "bonded_neighbours_Å": {"O115": "H116 0.97, Ti100 1.78", "H116": "O115 0.97", "Ru118": "C133 1.91, C137 1.92, C135 1.92, C122 2.19, C123 2.20, C121 2.24, C124 2.24", "C121": "H129 1.09, C122 1.43, C120 1.51, Ru118 2.24"}, "bader_charges_e": {"O115": -1.15, "H116": 0.6, "Ru118": 0.82, "C121": -0.15, "sum over the atoms from the gas": 0.04}, "gap_eV": {"r²SCAN+rVV10": 1.41, "HSE06-D3(BJ)": 2.24}, "dipole_e_Å": 0.11}, {"state": "saddle 1", "is": "a saddle", "energy_eV": -0.01, "lengths_Å": {"H116–C121": 1.32, "Ru118–O115": 3.17, "O115–H116": 1.44, "Ru118–C121": 2.32}, "angles_deg": {"O115–H116–C121": 147, "Ru118–C121–H116": 62, "H116–O115–Ru118": 31, "C121–Ru118–O115": 55}, "imaginary_wavenumber_per_cm": 938, "bonded_neighbours_Å": {"O115": "Ti100 1.69", "H116": "C121 1.32", "Ru118": "C137 1.88, C133 1.93, C135 1.95, C122 2.16, C123 2.21, C124 2.25, C121 2.32", "C121": "H129 1.09, H116 1.32, C122 1.48, C120 1.53, Ru118 2.32"}, "bader_charges_e": {"O115": -1.02, "H116": 0.29, "Ru118": 0.92, "C121": -0.22, "sum over the atoms from the gas": 0.51}, "gap_eV": {"r²SCAN+rVV10": 2.62, "HSE06-D3(BJ)": 3.57}, "dipole_e_Å": 0.74}, {"state": "intermediate 1", "is": "a minimum", "energy_eV": -0.1, "lengths_Å": {"H116–C121": 1.18, "Ru118–O115": 3.22, "O115–H116": 1.95, "Ru118–C121": 2.39}, "other_bonds_since_the_reactants": "H116–Ru118 formed"}, {"state": "saddle 2", "is": "a saddle", "energy_eV": -0.05, "lengths_Å": {"H116–C121": 1.13, "Ru118–O115": 2.82, "O115–H116": 1.95, "Ru118–C121": 2.58}, "angles_deg": {"O115–H116–C121": 175, "Ru118–C121–H116": 56, "H116–O115–Ru118": 50, "C121–Ru118–O115": 69}, "imaginary_wavenumber_per_cm": 59, "bonded_neighbours_Å": {"O115": "Ti100 1.68", "H116": "C121 1.13", "Ru118": "C137 1.82, C133 1.95, C135 1.95, C122 2.20, C123 2.21, C124 2.26", "C121": "H129 1.09, H116 1.13, C122 1.50, C120 1.53"}, "bader_charges_e": {"O115": -1.02, "H116": 0.05, "Ru118": 0.97, "C121": -0.03, "sum over the atoms from the gas": 0.78}, "gap_eV": {"r²SCAN+rVV10": 2.85, "HSE06-D3(BJ)": 3.94}, "dipole_e_Å": 0.93}, {"state": "the path's end", "is": "a minimum", "energy_eV": -0.99, "lengths_Å": {"H116–C121": 1.09, "Ru118–O115": 2.09, "O115–H116": 2.29, "Ru118–C121": 3.17}, "bonded_neighbours_Å": {"O115": "Ti100 1.72, Ru118 2.09", "H116": "C121 1.09", "Ru118": "C137 1.86, C133 1.93, C135 1.94, C123 2.22, C122 2.31, C124 2.32, O115 2.09", "C121": "H116 1.09, H129 1.10, C122 1.51, C120 1.53"}, "bader_charges_e": {"O115": -1.04, "H116": 0.05, "Ru118": 1.05, "C121": 0.05, "sum over the atoms from the gas": 0.68}, "gap_eV": {"r²SCAN+rVV10": 2.54, "HSE06-D3(BJ)": 3.42}, "dipole_e_Å": 0.77}], "vibrations_at_its_top": {"method": "r²SCAN+rVV10, harmonic, with imaginary wavenumbers written as negative", "moving_atoms": "C9H9O4Ru", "zero_point_energy_less_the_reactants_eV": -0.06, "wavenumbers_per_cm": [3223, 3162, 3140, 3126, 3069, 3057, 3038, 3009, 2146, 2094, 2068, 1493, 1478, 1469, 1439, 1432, 1380, 1344, 1328, 1286, 1236, 1219, 1186, 1141, 1120, 1081, 1048, 1032, 1000, 975, 960, 887, 875, 867, 853, 817, 782, 641, 603, 577, 563, 547, 524, 486, 477, 461, 456, 440, 424, 420, 401, 336, 302, 247, 227, 185, 128, 112, 101, 95, 86, 77, 73, 52, 51, 45, 27, 23, -926]}, "positions_Å": {"saddle 1": "Ti100 -0.46 8.39 15.43; O115 -1.03 9.38 16.68; H116 -2.09 10.36 16.77; Ru118 -3.54 10.56 18.22; C119 -2.06 13.21 17.67; C120 -1.90 12.57 16.29; C121 -2.77 11.32 16.17; C122 -4.20 11.57 16.43; C123 -4.48 12.43 17.51; C124 -3.37 12.80 18.32; H125 -2.05 14.30 17.59; H126 -1.23 12.94 18.32; H127 -2.20 13.26 15.50; H128 -0.86 12.31 16.12; H129 -2.63 10.77 15.24; H130 -4.98 11.22 15.77; H131 -5.51 12.64 17.79; H132 -3.59 13.28 19.27; C133 -2.04 10.24 19.39; O134 -1.12 10.11 20.05; C135 -3.82 8.70 17.72; O136 -3.94 7.59 17.50; C137 -4.80 10.40 19.61; O138 -5.57 10.32 20.45", "the path's end": "Ti100 -0.48 8.36 15.38; O115 -1.16 9.22 16.71; H116 -2.97 10.12 15.64; Ru118 -2.14 9.22 18.56; C119 -1.36 12.02 17.31; C120 -2.48 12.14 16.27; C121 -3.41 10.93 16.21; C122 -3.82 10.49 17.60; C123 -3.25 11.14 18.71; C124 -1.90 11.53 18.63; H125 -0.91 13.00 17.48; H126 -0.56 11.37 16.95; H127 -3.08 13.02 16.52; H128 -2.05 12.33 15.28; H129 -4.34 11.22 15.70; H130 -4.81 10.06 17.72; H131 -3.79 11.19 19.66; H132 -1.43 11.91 19.53; C133 -0.40 8.71 19.19; O134 0.66 8.42 19.51; C135 -2.93 7.50 18.12; O136 -3.48 6.51 17.98; C137 -2.86 9.05 20.26; O138 -3.28 8.91 21.32"}}, {"sort": "loss of its CO to the gas", "equation": "Ru(chd)(CO)₃ → Ru(chd)(CO)₂* + CO", "reacting_bonds": {"where_the_path's_search_began": "at an OH bonded to one Ti", "bonds_to_form": ["Ru118–O109"], "bonds_to_break": ["Ru118–C135"]}, "outcome": "One saddle was found on the path.", "doubts": ["Some of these results are doubtful; see the notes after them."], "values": [{"quantity": "barrier, from the bound molecule to the highest saddle", "eV": {"r²SCAN+rVV10": 1.67, "HSE06-D3(BJ)": 1.85, "optB88-vdW": 1.73, "rev-vdW-DF2": 1.72}, "agreement": "The slab's 4 methods with dispersion span 0.18 eV, or 11% of r²SCAN+rVV10's value."}, {"quantity": "energy of the highest saddle, from the reactants apart", "eV": {"r²SCAN+rVV10": 0.74, "HSE06-D3(BJ)": 0.73, "optB88-vdW": 0.62, "rev-vdW-DF2": 0.91}, "agreement": "The slab's 4 methods with dispersion agree on the sign, and span 0.29 eV, or 39% of r²SCAN+rVV10's value."}, {"quantity": "reaction energy with all the products on the surface, from the reactants apart", "eV": {"r²SCAN+rVV10": 0.31, "HSE06-D3(BJ)": 0.27, "optB88-vdW": 0.23, "rev-vdW-DF2": 0.52}, "agreement": "The slab's 4 methods with dispersion agree on the sign, and span 0.29 eV, or 94% of r²SCAN+rVV10's value."}, {"quantity": "reaction energy with the by-product in the gas, from the reactants apart", "eV": {"r²SCAN+rVV10": 0.55, "HSE06-D3(BJ)": 0.52, "optB88-vdW": 0.49, "rev-vdW-DF2": 0.73}, "agreement": "The slab's 4 methods with dispersion agree on the sign, and span 0.24 eV, or 44% of r²SCAN+rVV10's value."}, {"quantity": "desorption energy of the by-product, which includes the surface's relaxation afterwards, with no barrier searched for", "eV": {"r²SCAN+rVV10": 0.24, "HSE06-D3(BJ)": 0.25, "optB88-vdW": 0.26, "rev-vdW-DF2": 0.2}, "agreement": "The slab's 4 methods with dispersion agree on the sign, and span 0.06 eV, or 25% of r²SCAN+rVV10's value."}], "states": [{"state": "the saddle", "is": "a saddle", "energy_eV": 0.74, "lengths_Å": {"Ru118–O109": 2.65, "Ru118–C135": 2.81}, "angles_deg": {"C135–Ru118–O109": 64}, "imaginary_wavenumber_per_cm": 111, "bonded_neighbours_Å": {"O109": "H110 0.97, Ti67 1.83", "Ru118": "C137 1.84, C133 1.87, C124 2.13, C123 2.20, C122 2.25, C121 2.28", "C135": "O136 1.13"}, "bader_charges_e": {"O109": -1.19, "Ru118": 0.84, "C135": 1.13}, "gap_eV": {"r²SCAN+rVV10": 0.98, "HSE06-D3(BJ)": 1.83}, "dipole_e_Å": 0.68, "other_bonds_since_the_reactants": "Ti100–O138 formed"}, {"state": "the path's end", "is": "a minimum", "energy_eV": 0.31, "lengths_Å": {"Ru118–O109": 2.25, "Ru118–C135": 3.96}, "bonded_neighbours_Å": {"O109": "H110 0.97, Ti67 1.85, Ru118 2.25", "Ru118": "C137 1.84, C133 1.89, C124 2.14, C123 2.18, C122 2.20, C121 2.24, O109 2.25", "C135": "O136 1.12"}, "bader_charges_e": {"O109": -1.21, "Ru118": 0.87, "C135": 1.2}, "gap_eV": {"r²SCAN+rVV10": 1.18, "HSE06-D3(BJ)": 2.04}, "dipole_e_Å": 0.64, "other_bonds_since_the_reactants": "Ti100–O138 formed"}, {"state": "the surface after the step", "is": "a minimum", "lengths_Å": {"Ru118–O109": 2.26}, "bonded_neighbours_Å": {"O109": "H110 0.97, Ti67 1.86, Ru118 2.26", "Ru118": "C137 1.84, C133 1.89, C124 2.14, C123 2.18, C122 2.20, C121 2.23, O109 2.26"}, "bader_charges_e": {"O109": -1.19, "Ru118": 0.86}, "gap_eV": {"r²SCAN+rVV10": 1.13, "HSE06-D3(BJ)": 1.99}, "band_edges_from_the_vacuum_eV": {"r²SCAN+rVV10": {"highest_filled": -5.36, "lowest_empty": -4.23}, "HSE06-D3(BJ)": {"highest_filled": -5.83, "lowest_empty": -3.84}}, "dipole_e_Å": 0.57, "other_bonds_since_the_reactants": "Ti100–O138 formed"}], "notes_on_the_results": {"doubts": ["Another proposed path, which might be lower, came to nothing in DFT. The path has a hump, at which no saddle was found."]}}], "rates": {"about": "Rates are by transition-state theory, from each named method's energies on r²SCAN+rVV10's structures, with a value for each temperature. The spread is the range of the methods' logarithms. rev-vdW-DF2 and optB88-vdW are close kin, so their agreement shows little. Gases are ideal, with their translation, rigid rotation, symmetry number and spin. Calculated vibrations are r²SCAN+rVV10's harmonic ones, of the whole molecule and of the surface's light atoms that it engages. A small imaginary one counts as real, and any under 50 cm⁻¹ is raised to that. Every site is taken to cover 0.2 nm², to match the calculated one, to ignore its neighbours and to trap each molecule that strikes it while it's empty. Desorption follows from that by detailed balance. “At once” marks a constant over kT/h, about 10¹³ s⁻¹, where this theory fails and no spread is given. A reaction's rate is how fast an unreacted site is converted for good, if that were its only reaction. A product can fall back until its by-product leaves, or until a further step uses it up, which is assumed to take a second. Only the time that a site spends unreacted is counted, so a rate can exceed that step's. The rate includes the wait for a molecule, so it can't exceed the collisions, and methods that all reach that limit may still differ on the barrier. Tunnelling, other conformers and a weakly bound molecule's free gliding are left out, so the spread isn't the whole error. These are single steps on an ideal face, and not rates of growth.", "celsius": [150, 250, 350, 450], "gas_pressure_Pa": 10, "log10_collisions_with_a_site_per_second": [4.2, 4.2, 4.1, 4.1], "the_whole_molecule": {"vibrations": "calculated", "entropy_of_adsorption_J_per_mol_K_at_250_C_and_1_bar": -194, "desorption": {"log10_prefactor_per_second_at_250_C": 18.1, "arrhenius_activation_energy_eV_at_250_C": {"r²SCAN+rVV10": 0.82, "rev-vdW-DF2": 0.7, "optB88-vdW": 1.01, "HSE06-D3(BJ)": 1.01, "ωB97M-V": 0.86}, "log10_rate_constant_per_second": {"r²SCAN+rVV10": [8.3, 10.2, 11.5, 12.3], "rev-vdW-DF2": [9.8, 11.4, 12.4, "at once"], "optB88-vdW": [6.0, 8.4, 9.9, 11.0], "HSE06-D3(BJ)": [6.0, 8.4, 9.9, 11.0], "ωB97M-V": [7.9, 9.8, 11.2, 12.1], "spread": [3.8, 3.0, 2.5, null]}}, "log10_share_of_sites_taken_if_it_did_not_react": {"r²SCAN+rVV10": [-4.1, -6.1, -7.4, -8.3], "rev-vdW-DF2": [-5.6, -7.2, -8.3, -9.1], "optB88-vdW": [-1.9, -4.2, -5.8, -6.9], "HSE06-D3(BJ)": [-1.8, -4.2, -5.8, -6.9], "ωB97M-V": [-3.7, -5.7, -7.0, -8.0], "spread": [3.8, 3.0, 2.5, 2.2]}}, "reactions": [{"equation": "O–H* + Ru(chd)(CO)₃ → O–Ru(CO)₃(chd·H)*", "note": "By r²SCAN+rVV10 at 150 °C its product mostly falls back, so its rate rests on the assumed further step, and would be higher if that is quicker.", "vibrations": "calculated", "over_its_transition_state_from_the_bound_molecule": {"log10_prefactor_per_second_at_250_C": 11.9, "arrhenius_activation_energy_eV_at_250_C": {"r²SCAN+rVV10": 0.82, "rev-vdW-DF2": 0.82, "optB88-vdW": 0.81, "HSE06-D3(BJ)": 0.83, "ωB97M-V": 0.79}, "log10_rate_constant_per_second": {"r²SCAN+rVV10": [2.1, 4.0, 5.3, 6.2], "rev-vdW-DF2": [2.2, 4.0, 5.3, 6.2], "optB88-vdW": [2.3, 4.2, 5.4, 6.3], "HSE06-D3(BJ)": [2.1, 4.0, 5.2, 6.2], "ωB97M-V": [2.5, 4.3, 5.6, 6.4], "spread": [0.4, 0.3, 0.4, 0.2]}}, "log10_reverse_rate_constant_per_second": {"r²SCAN+rVV10": [3.2, 5.1, 6.5, 7.4], "rev-vdW-DF2": [3.9, 5.7, 6.9, 7.8], "optB88-vdW": [3.2, 5.2, 6.5, 7.4], "HSE06-D3(BJ)": [4.2, 5.9, 7.1, 8.0], "ωB97M-V": [3.6, 5.4, 6.7, 7.6], "spread": [1.0, 0.8, 0.6, 0.6]}, "log10_rate_of_first_reaching_its_product_per_site_per_second": {"r²SCAN+rVV10": [-2.0, -2.1, -2.1, -2.1], "rev-vdW-DF2": [-3.4, -3.2, -3.0, -2.9], "optB88-vdW": [0.5, -0.1, -0.4, -0.6], "HSE06-D3(BJ)": [0.2, -0.2, -0.6, -0.8], "ωB97M-V": [-1.1, -1.4, -1.5, -1.6], "spread": [3.9, 3.1, 2.6, 2.3]}, "log10_rate_per_site_per_second_if_it_were_the_only_reaction": {"r²SCAN+rVV10": [-5.2, -7.2, -8.5, -9.5], "rev-vdW-DF2": [-7.3, -8.9, -9.9, -10.7], "optB88-vdW": [-2.8, -5.2, -6.9, -8.1], "HSE06-D3(BJ)": [-4.0, -6.2, -7.7, -8.8], "ωB97M-V": [-4.7, -6.8, -8.2, -9.2], "spread": [4.5, 3.7, 3.0, 2.6]}}, {"equation": "Ru(chd)(CO)₃ → Ru(chd)(CO)₂* + CO", "vibrations": "calculated", "over_its_transition_state_from_the_bound_molecule": {"log10_prefactor_per_second_at_250_C": 13.2, "arrhenius_activation_energy_eV_at_250_C": {"r²SCAN+rVV10": 1.65, "rev-vdW-DF2": 1.71, "optB88-vdW": 1.72, "HSE06-D3(BJ)": 1.84}, "log10_rate_constant_per_second": {"r²SCAN+rVV10": [-6.5, -2.7, -0.2, 1.7], "rev-vdW-DF2": [-7.1, -3.3, -0.6, 1.3], "optB88-vdW": [-7.3, -3.4, -0.7, 1.2], "HSE06-D3(BJ)": [-8.7, -4.5, -1.6, 0.4], "spread": [2.2, 1.8, 1.4, 1.3]}}, "log10_reverse_rate_constant_per_second": {"r²SCAN+rVV10": [7.2, 8.2, 8.9, 9.4], "rev-vdW-DF2": [7.7, 8.6, 9.2, 9.7], "optB88-vdW": [7.8, 8.6, 9.2, 9.7], "HSE06-D3(BJ)": [6.9, 8.0, 8.7, 9.2], "spread": [0.9, 0.6, 0.5, 0.5]}, "desorption_of_its_by_product": {"log10_rate_constant_per_second": {"r²SCAN+rVV10": [12.7, "at once", "at once", "at once"], "rev-vdW-DF2": ["at once", "at once", "at once", "at once"], "optB88-vdW": [12.6, 13.0, "at once", "at once"], "HSE06-D3(BJ)": [12.7, "at once", "at once", "at once"]}}, "log10_chance_that_a_colliding_molecule_reacts_before_it_leaves": {"r²SCAN+rVV10": [-14.8, -13.0, -11.6, -10.7], "rev-vdW-DF2": [-16.9, -14.6, -13.0, -11.9], "optB88-vdW": [-13.4, -11.8, -10.7, -9.8], "HSE06-D3(BJ)": [-14.7, -12.8, -11.6, -10.6], "spread": [3.5, 2.8, 2.3, 2.1]}, "log10_rate_per_site_per_second_if_it_were_the_only_reaction": {"r²SCAN+rVV10": [-10.6, -8.8, -7.5, -6.6], "rev-vdW-DF2": [-12.7, -10.5, -8.9, -7.8], "optB88-vdW": [-9.2, -7.6, -6.5, -5.7], "HSE06-D3(BJ)": [-10.5, -8.7, -7.4, -6.5], "spread": [3.5, 2.9, 2.4, 2.1]}}]}, "notes_on_the_results": {"doubts": ["This is one patch of 1.5 nm² of one glass, whose sites differ from each other and from other patches'. It has a hollow about 5 Å deep. In r²SCAN+rVV10 its three water molecules gain 1.35, 1.05 and 0.44 eV in turn, so the last is too weakly bound to stay even in moist air, and the second would probably desorb in a hot, dry reactor."]}, "run_times": ["placing of the adsorbate's starts, by geometry alone: 5 s on 4 vCPUs (Intel Xeon).", "relaxations with a learned potential, and not DFT, 2 runs (138 atoms): 2 to 62 s each on one shared H100.", "anneals by molecular dynamics, and relaxations with a learned potential, and not DFT, 3 runs (136 to 138 atoms): 20 to 26 s each on one shared H100.", "search for poses with the learned potential PET-MAD-S 1.6.0 and D3 (138 atoms): 1,573 s on 16 vCPUs (AMD EPYC).", "r²SCAN+rVV10 relaxation, with the learned potential PET-MAD choosing the steps, 12 runs (117 to 138 atoms): 49 to 486 s each on 16 vCPUs (AMD EPYC, Intel Xeon).", "r²SCAN+rVV10 single point, with a search for lower electronic states, 14 runs (117 to 138 atoms): 99 to 609 s each on 16 vCPUs (AMD EPYC, Intel Xeon).", "r²SCAN+rVV10 relaxation of a molecule in the DFT code, with the learned potential PET-MAD choosing the steps, 2 runs (2 to 21 atoms): 26 to 39 s each on 8 vCPUs (AMD EPYC, Intel Xeon).", "r²SCAN+rVV10 single point of a molecule in the DFT code, with a search for lower electronic states, 2 runs (2 to 21 atoms): 31 to 40 s each on 8 vCPUs (AMD EPYC, Intel Xeon).", "search for the step's paths with the learned potential PET-MAD and D3(BJ), 2 runs (138 atoms): 4,478 to 5,684 s each on 32 vCPUs (AMD EPYC, Intel Xeon).", "first guesses at the step's saddles with the learned potential PET-MAD and D3(BJ), 2 runs (138 atoms): 484 to 579 s each on 16 vCPUs (AMD EPYC).", "searches for saddles and their ends with a learned potential, and not DFT, 6 runs (138 atoms): 37 to 383 s each on one shared H100.", "turning groups about their bonds, with no energies, 2 runs: 2 s each on 4 vCPUs (AMD EPYC).", "checks of the proposed structures with the learned potential PET-MAD and D3(BJ), 2 runs (138 atoms): 346 to 386 s each on 8 vCPUs (AMD EPYC, Intel Xeon).", "r²SCAN+rVV10 search for saddles and their ends in the DFT code, with the learned potential PET-MAD choosing the steps, 2 runs (138 atoms): 4,164 to 9,755 s each on 32 vCPUs (Intel Xeon).", "rev-vdW-DF2 single point of a molecule in the DFT code, with a search for lower electronic states, 2 runs (2 to 21 atoms): 12 to 34 s each on 8 vCPUs (AMD EPYC).", "optB88-vdW single point of a molecule in the DFT code, with a search for lower electronic states, 2 runs (2 to 21 atoms): 22 to 30 s each on 8 vCPUs (AMD EPYC).", "HSE06-D3(BJ) single point of a molecule in the DFT code, with a search for lower electronic states (21 atoms): 9 s on one H200.", "HSE06-D3(BJ) single point of a molecule in the DFT code, with a search for lower electronic states (2 atoms): 25 s on 8 vCPUs (AMD EPYC).", "rev-vdW-DF2 single point, with a search for lower electronic states, 2 runs (117 to 138 atoms): 51 to 80 s each on 16 vCPUs (AMD EPYC).", "optB88-vdW single point, with a search for lower electronic states, 2 runs (117 to 138 atoms): 52 to 66 s each on 16 vCPUs (AMD EPYC).", "HSE06-D3(BJ) single point, with a search for lower electronic states (117 atoms): 23 s on one H200.", "rev-vdW-DF2 single points on 4 structures in the DFT code, with a search for lower electronic states, 2 runs (138 atoms): 257 to 1,129 s each on 16 vCPUs (AMD EPYC, Intel Xeon).", "optB88-vdW single points on 4 structures in the DFT code, with a search for lower electronic states, 2 runs (138 atoms): 251 to 263 s each on 16 vCPUs (AMD EPYC).", "HSE06-D3(BJ) single points on 4 structures in the DFT code, with a search for lower electronic states, 2 runs (138 atoms): 2,127 to 6,006 s each on 16 vCPUs (AMD EPYC, Intel Xeon).", "ωB97M-V single point of a molecule in the DFT code, with a search for lower electronic states (21 atoms): 17 s on one H200.", "ωB97M-V single point, with a search for lower electronic states (117 atoms): 44 s on one H200.", "a run of the DFT code that needed more memory, 2 runs (138 atoms): 1,357 to 10,545 s each on 16 vCPUs (AMD EPYC, Intel Xeon).", "ωB97M-V single points on 4 structures in the DFT code, with a search for lower electronic states (138 atoms): 4,528 s on 32 vCPUs (AMD EPYC).", "r²SCAN+rVV10 force constants by finite differences in the DFT code, 21 runs (117 to 138 atoms): 159 to 2,213 s each on 16 vCPUs (AMD EPYC, Intel Xeon).", "r²SCAN+rVV10 force constants by finite differences in the DFT code, 2 runs (2 to 21 atoms): 197 to 882 s each on 8 vCPUs (AMD EPYC, Intel Xeon).", "HSE06-D3(BJ) single point, with a search for lower electronic states (138 atoms): 1,026 s on 16 vCPUs (Intel Xeon).", "ωB97M-V single point, with a search for lower electronic states (138 atoms): 4,614 s on 32 vCPUs (Intel Xeon)."]}